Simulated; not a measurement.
{"material": "amorphous SiO₂/largely crystalline HfO₂ with an oxide layer of 75% Ge and 25% Pa", "family": "dipole layers between amorphous silica and largely crystalline hafnia", "design": {"dopant": "Pa", "codopant": "Ge", "share": 75}, "added_cations_1e14_per_cm2": {"Ge": 5.44, "Pa": 1.81}, "method": "Learned potentials made this structure. NEP89 quenched the two films, and PET-MAD relaxed them, and then, with every mass set to 25 u, melted the middle of the stack at 5000 K, held it at 3200 K for 4.5 ps, cooled it to 1400 K in 9 ps and then to 100 K, and relaxed it. r²SCAN at 500 eV (PAW, Γ point, dipole correction) then relaxed it for up to 12 steps, towards 0.12 eV/Å. Atoms tagged 0 stayed where the potentials put them, and those tagged 2 moved as one body. The undoped stacks' and crystalline oxides' values were calculated beforehand in the DFT code, with the same PAW files. A threshold shift is the vacuum step of a blank, which is the same stack with a layer of HfO₂, less this stack's.", "check_against_measurements": "This method missed its check: for six elements, differences between mean shifts were 0.32 V off, where 0.25 was allowed and predicting no change gives 0.44. That supports a large change's direction, and not its size. The other quantities are unchecked. No measured shift was compared for Ge. No measured shift was compared for Pa.", "limits": "There is no silicon channel, gate metal or fixed charge, and the layer was put at the interface by hand. The potentials have no explicit long-range electrostatics. PET-MAD's energies favour large dipoles more than r²SCAN's do, so it probably exaggerates differences between layers. The slab's free faces can set its gap. The melt's height is fixed by an assumed volume for each oxide, which the added thickness mostly repeats.", "note": "This is one small glass. Its step scatters from glass to glass by 0.6 to 1.2 V, depending on the layer, so only the mean of many is a prediction. A state's shares are as the DFT code divides it among the atoms, and another division would give other shares.", "zero_of_the_shifts": "The blank only adds HfO₂ to HfO₂, which should shift nothing, yet its vacuum step lies 0.26 ± 0.05 V from that of the stack with no layer, for an unknown cause. So the zero of these shifts is unsure by about that much, and those from the blank were mostly more negative than the measured ones. This layer's mean shift is negative from the blank and positive from the stack with no layer, so the calculation doesn't show which way it moves a threshold.", "threshold_shift_of_all_cells_V": {"mean": -0.126, "standard_error": 0.066, "cells": 125, "mean_from_the_stack_with_no_layer": 0.135}, "r2SCAN": {"vacuum_step_hafnia_less_silica_eV": -1.15, "slab_gap_eV": 2.782, "highest_filled_state_shares": {"Si": 0.01, "O": 0.94, "Hf": 0.04, "Ge": 0.0, "Pa": 0.0}, "lowest_empty_state_shares": {"Si": 0.0, "O": 0.12, "Hf": 0.01, "Ge": 0.0, "Pa": 0.86}, "threshold_shift_V": 0.529, "largest_force_left_eV_per_angstrom": 0.072, "dopants": {"Ge": {"effective_coordination_number": 4.14, "oxygen_bond_angstrom": 1.769, "share_of_its_oxygens_on_Si": 0.36, "share_of_its_oxygens_on_Hf": 0.59}, "Pa": {"effective_coordination_number": 5.98, "oxygen_bond_angstrom": 2.218, "share_of_its_oxygens_on_Si": 0.15, "share_of_its_oxygens_on_Hf": 0.92}}, "Si_O_Si_bridges": 40, "oxygens_on_one_Si": 17, "O_O_bonds": 0}, "structure_from_the_learned_potentials": {"cell_angstrom": [10.5, 10.5, 30.0], "elements": "Si O O Si Si O O O O Si O O O Si O Si O Si O O O O Si O Si Si Si Si O O Si O O O Si Si Si Si O O O O Si O O O Si O O O O O O O O Si O O O O O O O O O Si O Si O Si O Si O O O Hf O O Hf O Hf Hf Hf O O Hf Hf O Hf O O O Hf O Hf O O O O O Hf Hf O O Hf O Hf O O O O O O Hf Hf O O Hf O O O O O Hf O Hf O O O Hf O Hf O O O Hf Hf O O Hf O O O O O O Ge O Pa O O O O O Ge Ge O O O O Pa O O Ge Ge Ge O O O", "tags": "0111101011101010110111000111001100110100100001010011111111011110001000012122112121212112222112111121222122111121111221221211222222122112121121211111111111111111111111111", "positions_angstrom": [[6.169, 8.598, 8.78], [1.533, 10.313, 11.162], [9.706, 2.937, 10.359], [0.021, 9.96, 10.685], [9.389, 4.719, 14.27], [3.147, 6.063, 7.02], [3.51, 4.603, 13.754], [7.966, 6.501, 6.277], [5.503, 8.104, 10.165], [8.775, 8.566, 12.474], [3.769, 4.728, 19.333], [3.481, 0.656, 8.44], [5.291, 6.106, 14.735], [1.668, 5.991, 7.71], [7.527, 9.463, 13.03], [1.436, 3.488, 6.411], [1.797, 7.664, 13.8], [1.703, 0.788, 12.468], [7.749, 8.847, 8.971], [0.591, 6.453, 17.234], [5.01, 1.226, 10.457], [0.659, 6.768, 11.657], [9.06, 3.06, 6.757], [9.16, 4.525, 7.401], [2.323, 1.757, 8.628], [9.565, 2.548, 11.964], [3.993, 4.914, 12.232], [2.032, 6.584, 10.794], [2.502, 4.258, 5.398], [5.231, 5.897, 5.62], [8.938, 7.965, 9.608], [9.382, 3.776, 12.962], [0.892, 1.212, 9.149], [1.892, 6.64, 9.19], [4.639, 7.697, 11.466], [2.155, 2.333, 16.763], [6.396, 6.218, 6.764], [0.461, 6.92, 13.27], [6.425, 4.864, 7.701], [9.197, 1.808, 7.79], [9.559, 7.697, 13.58], [5.918, 7.503, 7.62], [6.14, 3.351, 7.124], [2.119, 2.193, 7.075], [5.834, 2.175, 8.194], [2.934, 2.73, 9.788], [3.899, 4.96, 6.048], [4.856, 8.694, 12.708], [10.445, 3.09, 5.816], [4.702, 3.563, 6.375], [0.266, 5.564, 14.102], [3.052, 1.633, 12.236], [3.068, 7.776, 11.102], [0.403, 1.763, 12.447], [4.98, 6.172, 11.938], [3.918, 2.288, 11.041], [4.678, 3.579, 11.621], [9.346, 0.426, 10.07], [7.493, 2.953, 6.242], [2.451, 4.112, 16.229], [8.435, 7.68, 11.152], [10.4, 8.686, 9.704], [1.881, 0.004, 13.88], [9.209, 6.753, 8.608], [0.376, 6.528, 6.79], [5.028, 0.92, 8.858], [9.88, 9.676, 12.14], [9.854, 1.72, 9.273], [5.696, 10.062, 8.358], [9.309, 6.097, 7.16], [1.32, 4.409, 7.771], [0.164, 8.024, 17.155], [7.364, 10.158, 22.784], [9.427, 4.055, 15.75], [2.111, 2.423, 24.55], [5.615, 3.794, 23.074], [5.714, 7.703, 17.455], [1.05, 8.929, 16.166], [3.866, 6.378, 24.177], [5.567, 8.576, 20.982], [2.114, 3.793, 23.077], [4.382, 0.712, 17.459], [9.114, 9.044, 23.077], [1.872, 8.927, 20.849], [5.617, 5.232, 24.601], [7.405, 2.887, 20.424], [9.14, 10.302, 19.38], [7.363, 7.632, 22.593], [0.366, 6.379, 24.177], [0.362, 7.631, 22.593], [9.114, 7.674, 24.55], [5.035, 4.465, 16.737], [5.562, 9.421, 14.348], [5.616, 10.483, 24.6], [0.417, 2.97, 19.925], [0.714, 2.083, 16.076], [9.058, 6.553, 19.702], [9.185, 3.645, 20.904], [2.111, 7.673, 24.552], [7.873, 1.079, 20.046], [2.114, 9.043, 23.078], [7.366, 6.379, 24.176], [3.859, 7.631, 22.594], [8.793, 0.984, 14.673], [0.364, 1.13, 24.175], [0.364, 10.157, 22.787], [2.08, 10.186, 19.234], [3.048, 7.073, 18.615], [0.575, 4.947, 19.168], [9.618, 3.007, 18.252], [0.36, 2.381, 22.591], [3.704, 9.348, 18.134], [2.068, 3.01, 18.37], [0.433, 7.424, 20.51], [7.3, 7.667, 20.504], [9.114, 10.482, 24.6], [3.858, 2.381, 22.591], [7.327, 8.989, 17.047], [0.366, 4.908, 22.787], [2.115, 10.482, 24.601], [2.081, 3.405, 20.982], [5.612, 2.424, 24.546], [2.053, 6.32, 20.939], [2.273, 5.182, 17.949], [2.117, 5.231, 24.602], [3.865, 1.13, 24.175], [9.112, 2.424, 24.546], [3.865, 4.907, 22.787], [5.612, 7.674, 24.548], [9.115, 3.795, 23.075], [5.564, 3.448, 21.007], [7.365, 1.13, 24.173], [3.864, 10.157, 22.787], [2.236, 0.713, 17.484], [7.542, 5.795, 16.783], [5.614, 9.045, 23.076], [3.826, 2.834, 20.181], [7.36, 2.383, 22.59], [8.014, 5.581, 14.099], [9.244, 1.951, 16.35], [9.116, 5.233, 24.6], [9.248, 8.843, 20.946], [7.365, 4.91, 22.785], [3.547, 0.893, 19.772], [0.396, 8.706, 18.686], [2.651, 5.189, 11.34], [6.916, 6.315, 15.224], [7.268, 2.548, 16.474], [9.171, 5.184, 17.939], [6.054, 6.139, 20.291], [7.542, 8.987, 19.019], [9.1, 7.965, 16.861], [3.216, 6.438, 16.324], [0.413, 0.876, 19.707], [6.19, 3.419, 17.459], [3.962, 5.027, 15.404], [8.162, 1.714, 12.054], [7.206, 4.102, 18.778], [3.756, 8.993, 15.45], [5.278, 2.266, 18.512], [4.073, 6.627, 20.534], [5.885, 10.285, 16.423], [5.977, 0.774, 13.832], [7.659, 0.77, 13.401], [2.102, 9.049, 14.786], [4.008, 7.83, 17.222], [6.962, 8.118, 15.145], [8.79, 0.148, 17.427], [3.68, 1.976, 16.142]]}, "structure_after_r2SCAN": {"cell_angstrom": [10.5, 10.5, 30.0], "elements": "Si O O Si Si O O O O Si O O O Si O Si O Si O O O O Si O Si Si Si Si O O Si O O O Si Si Si Si O O O O Si O O O Si O O O O O O O O Si O O O O O O O O O Si O Si O Si O Si O O O Hf O O Hf O Hf Hf Hf O O Hf Hf O Hf O O O Hf O Hf O O O O O Hf Hf O O Hf O Hf O O O O O O Hf Hf O O Hf O O O O O Hf O Hf O O O Hf O Hf O O O Hf Hf O O Hf O O O O O O Ge O Pa O O O O O Ge Ge O O O O Pa O O Ge Ge Ge O O O", "tags": "0111101011101010110111000111001100110100100001010011111111011110001000012122112121212112222112111121222122111121111221221211222222122112121121211111111111111111111111111", "positions_angstrom": [[6.169, 8.598, 8.78], [1.536, 10.316, 11.158], [9.702, 2.949, 10.342], [0.026, 9.963, 10.682], [9.385, 4.724, 14.255], [3.147, 6.063, 7.02], [3.508, 4.609, 13.743], [7.966, 6.501, 6.277], [5.494, 8.11, 10.161], [8.774, 8.579, 12.473], [3.743, 4.758, 19.357], [3.481, 0.656, 8.44], [5.294, 6.096, 14.725], [1.668, 5.991, 7.71], [7.53, 9.482, 13.024], [1.436, 3.488, 6.411], [1.785, 7.676, 13.773], [1.704, 0.801, 12.456], [7.749, 8.847, 8.971], [0.588, 6.439, 17.222], [5.009, 1.232, 10.456], [0.643, 6.764, 11.648], [9.06, 3.06, 6.757], [9.16, 4.525, 7.401], [2.323, 1.757, 8.628], [9.564, 2.556, 11.946], [3.989, 4.926, 12.224], [2.022, 6.587, 10.794], [2.502, 4.258, 5.398], [5.231, 5.897, 5.62], [8.939, 7.967, 9.607], [9.391, 3.777, 12.956], [0.892, 1.212, 9.149], [1.892, 6.64, 9.19], [4.62, 7.714, 11.461], [2.167, 2.342, 16.731], [6.396, 6.218, 6.764], [0.448, 6.926, 13.259], [6.425, 4.864, 7.701], [9.197, 1.808, 7.79], [9.552, 7.708, 13.58], [5.918, 7.503, 7.62], [6.14, 3.351, 7.124], [2.119, 2.193, 7.075], [5.834, 2.175, 8.194], [2.942, 2.74, 9.774], [3.899, 4.96, 6.048], [4.842, 8.716, 12.695], [10.445, 3.09, 5.816], [4.702, 3.563, 6.375], [0.26, 5.576, 14.099], [3.048, 1.652, 12.224], [3.048, 7.789, 11.099], [0.4, 1.767, 12.426], [4.966, 6.192, 11.933], [3.923, 2.302, 11.033], [4.68, 3.598, 11.605], [9.349, 0.43, 10.073], [7.493, 2.953, 6.242], [2.464, 4.112, 16.212], [8.442, 7.686, 11.152], [10.398, 8.694, 9.697], [1.874, 0.015, 13.87], [9.209, 6.753, 8.608], [0.376, 6.528, 6.79], [5.028, 0.92, 8.858], [9.886, 9.677, 12.137], [9.854, 1.72, 9.273], [5.696, 10.062, 8.358], [9.309, 6.097, 7.16], [1.32, 4.409, 7.771], [0.16, 8.008, 17.132], [7.347, 10.155, 22.75], [9.418, 4.074, 15.744], [2.093, 2.42, 24.515], [5.597, 3.791, 23.04], [5.707, 7.706, 17.422], [1.043, 8.921, 16.145], [3.849, 6.375, 24.143], [5.538, 8.547, 20.919], [2.097, 3.79, 23.042], [4.39, 0.725, 17.437], [9.096, 9.041, 23.043], [1.864, 8.925, 20.819], [5.6, 5.229, 24.566], [7.389, 2.883, 20.395], [9.138, 10.287, 19.353], [7.345, 7.629, 22.558], [0.349, 6.376, 24.143], [0.344, 7.628, 22.558], [9.097, 7.671, 24.516], [5.02, 4.48, 16.745], [5.567, 9.436, 14.328], [5.598, 10.48, 24.566], [0.401, 2.964, 19.902], [0.72, 2.093, 16.053], [9.044, 6.544, 19.674], [9.169, 3.632, 20.871], [2.094, 7.67, 24.518], [7.882, 1.082, 20.005], [2.096, 9.04, 23.044], [7.348, 6.376, 24.142], [3.842, 7.628, 22.559], [8.794, 1.002, 14.646], [0.347, 1.127, 24.14], [0.347, 10.154, 22.752], [2.08, 10.195, 19.199], [3.041, 7.087, 18.587], [0.556, 4.937, 19.142], [9.612, 3.026, 18.213], [0.343, 2.378, 22.556], [3.695, 9.36, 18.086], [2.083, 3.018, 18.345], [0.431, 7.413, 20.481], [7.295, 7.64, 20.474], [9.097, 10.479, 24.566], [3.84, 2.378, 22.557], [7.328, 8.99, 17.022], [0.348, 4.905, 22.753], [2.098, 10.478, 24.567], [2.061, 3.39, 20.953], [5.594, 2.421, 24.512], [2.041, 6.32, 20.912], [2.274, 5.186, 17.94], [2.1, 5.228, 24.568], [3.847, 1.127, 24.141], [9.094, 2.421, 24.512], [3.847, 4.904, 22.753], [5.594, 7.671, 24.514], [9.097, 3.792, 23.04], [5.554, 3.434, 20.978], [7.348, 1.128, 24.139], [3.846, 10.154, 22.753], [2.244, 0.722, 17.449], [7.53, 5.785, 16.759], [5.596, 9.042, 23.042], [3.813, 2.843, 20.158], [7.342, 2.38, 22.556], [8.007, 5.578, 14.073], [9.247, 1.951, 16.334], [9.098, 5.23, 24.566], [9.229, 8.838, 20.919], [7.348, 4.907, 22.75], [3.54, 0.897, 19.748], [0.389, 8.696, 18.656], [2.644, 5.197, 11.338], [6.915, 6.318, 15.203], [7.27, 2.553, 16.462], [9.168, 5.181, 17.905], [6.037, 6.118, 20.292], [7.54, 8.969, 18.987], [9.093, 7.926, 16.848], [3.214, 6.438, 16.303], [0.4, 0.874, 19.666], [6.196, 3.444, 17.437], [3.961, 5.028, 15.392], [8.156, 1.729, 12.036], [7.233, 4.112, 18.746], [3.75, 8.978, 15.409], [5.285, 2.287, 18.494], [4.06, 6.673, 20.501], [5.886, 10.284, 16.398], [5.97, 0.792, 13.807], [7.652, 0.789, 13.381], [2.094, 9.054, 14.763], [4.001, 7.841, 17.177], [6.968, 8.118, 15.115], [8.792, 0.145, 17.398], [3.696, 1.979, 16.117]]}, "run_times": ["melt and quench of 2 cells with the learned potential PET-MAD, 64 runs (169 atoms): 3,075 to 6,263 s each on 4 vCPUs (AMD EPYC, Intel Xeon).", "r²SCAN relaxation, 128 runs (169 atoms): 196 to 2,552 s each on 16 vCPUs (AMD EPYC, Intel Xeon).", "HSE06 single point, 4 runs (169 atoms): 433 to 587 s each on 16 vCPUs (AMD EPYC)."]}